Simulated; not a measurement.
{"formula": "Ca4SnS5", "space_group": "I4/mmm", "property": "Bader charges", "method": {"name": "r²SCAN, with Bader's analysis of the density", "program": "our DFT code", "known_error": "In our tests on over 100 crystals, our DFT code's and VASP's mean charges of an element differed by 0.01 e in the median, and by about 0.3 e at most, in perchlorates, where our DFT code's match a calculation with all the electrons."}, "notes": ["Sites are numbered by element in the order of the structure's list, and are given only where an element's atoms differ by 0.05 e or more.", "A Bader charge is not an oxidation state: in a salt it's usually smaller, and in an alloy it also counts how the atoms share the space.", "Our own script averages the atoms' charges, and gives any maximum of the density on a bond between two like atoms of a non-metal or metalloid to those atoms.", "The values leave out spin–orbit coupling."], "structure": {"cell": {"a": 4.046, "c": 28.675}, "sites": [["Ca", "4e", 0, 0, 0.2008], ["Ca", "4e", 0, 0, 0.3995], ["Sn", "2a", 0, 0, 0], ["S", "2b", 0, 0, 0.5], ["S", "4e", 0, 0, 0.1016], ["S", "4e", 0, 0, 0.2998]], "relaxed_in": "r²SCAN", "starting_structure": "a calculated one, made by putting other elements into a structure from the Materials Project or the Crystallography Open Database and relaxing it with the learned potential PET-OMat"}, "values": {"mean_charges_e": {"Ca": 1.52, "Sn": 1.05, "S": -1.43}, "charges_of_unlike_sites_e": {"S1": -1.2, "S2": -1.45, "S3": -1.52}, "mean_basin_volumes_Å3": {"Ca": 13.4, "Sn": 21.7, "S": 31.9}}, "ground_state": {"method": "r²SCAN", "program": "our DFT code", "energy_above_hull_meV_per_atom": 28, "magnetic_order": "none"}, "notes_on_the_results": {"notes": ["The remaining notes are on the crystal's structure and ground state.", "At its size, the gap in r²SCAN is typically 20 to 40% too narrow, by our tests, and can be under half the real one."]}, "run_times": {"this_property": ["Our DFT code, r²SCAN single point with Bader charges (10 atoms, 243 k-points): 8 s on 4 vCPUs (AMD EPYC)."]}}